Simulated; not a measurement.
{"formula": "CaAgBi", "space_group": "P6_3/mmc", "property": "Seebeck coefficient against doping and temperature", "of": {"carriers": "holes"}, "method": {"name": "Boltzmann equation at a constant relaxation time, on HSE06's bands with spin–orbit coupling, as our own script fitted them to its levels and r²SCAN's", "program": "The DFT code and BoltzTraP2 26.3.1", "known_error": "In our tests on five undoped semimetals at 300 K, it had the wrong sign in two, and missed the measured coefficients by 8 to 79 μV/K, while it gave another, Fe₂VAl, a false gap of about 1 eV. In later tests with the DFT code on ScAs and WSi₂, whose bands overlap by over 1 eV, it had the right signs, and missed their small coefficients by up to 7 μV/K. Our only test on a doped crystal whose bands overlap by over 0.1 eV in r²SCAN was Cu₃SbSe₄, which is really a semiconductor, and there it missed measured coefficients by up to 370 μV/K."}, "notes": ["BoltzTraP2 interpolated the bands from 391 k-points that symmetry leaves distinct, and misses further points near the edges by about 4 meV.", "Each mass is that of one parabolic band with as many holes and the same conductivity or Seebeck coefficient. Those are of the holes alone, and count the undoped crystal's own among them.", "The values without an axis are for grains of all orientations side by side.", "While one sign of carrier conducts, the coefficient depends on how the relaxation time changes with energy, and not on its length. The second set of values has scattering in proportion to the density of states, which in doped crystals missed measurements by more, nearly always falling short, and sometimes had the wrong sign. Among undoped semimetals it had the measured sign in CoSi, NbP, NbAs, TaAs and ScAs, but on r²SCAN's bands not in Fe₂VAl.", "Doping only moves the Fermi level in the static crystal's bands, which is crude at 10²¹ per cm³. Phonon drag and polarons are left out, and whether the crystal can be so doped or so heated isn't calculated.", "The remaining notes are on the crystal's structure and ground state.", "A real form can lie above another if it is made at high pressure or temperature. DFT can also misrank two forms, as r²SCAN puts rutile above anatase, and hcp Co above bcc."], "caution": "Some of these results are doubtful; see the notes after them.", "values": {"net_doping_per_cm3": [1e+18, 1e+19, 1e+20, 1e+21], "seebeck_coefficient_microvolt_per_K": {"300 K": [-34, -34, -23, null], "600 K": [-55, -53, -35, 28], "900 K": [-67, -66, -46, 41]}, "seebeck_coefficient_with_scattering_by_density_of_states_microvolt_per_K": {"300 K": [12, 14, 43, null], "600 K": [33, 35, 43, -9], "900 K": [32, 32, 33, -12]}, "seebeck_coefficient_by_axis_microvolt_per_K": {"a": {"300 K": [-37, -36, -26, null], "600 K": [-60, -58, -41, 25], "900 K": [-75, -73, -55, 37]}, "c": {"300 K": [-17, -16, -2, null], "600 K": [-20, -19, 1, 37], "900 K": [-19, -17, 4, 54]}}, "conductivity_over_relaxation_time_1e18_per_ohm_m_s": {"300 K": [28, 28, 24, null], "600 K": [30, 30, 26, 52], "900 K": [33, 33, 30, 52]}, "conductivity_over_relaxation_time_by_axis_1e18_per_ohm_m_s": {"a": {"300 K": [37, 36, 30, null], "600 K": [40, 39, 34, 58], "900 K": [43, 43, 38, 58]}, "c": {"300 K": [11, 11, 10, null], "600 K": [12, 12, 11, 38], "900 K": [13, 13, 13, 38]}}, "undoped_seebeck_coefficient_microvolt_per_K": {"300 K": -34, "600 K": -55, "900 K": -67}, "undoped_seebeck_coefficient_with_scattering_by_density_of_states_microvolt_per_K": {"300 K": 11, "600 K": 33, "900 K": 32}, "undoped_seebeck_coefficient_by_axis_microvolt_per_K": {"a": {"300 K": -37, "600 K": -60, "900 K": -75}, "c": {"300 K": -17, "600 K": -20, "900 K": -19}}, "undoped_conductivity_over_relaxation_time_1e18_per_ohm_m_s": {"300 K": 28, "600 K": 30, "900 K": 33}, "undoped_conductivity_over_relaxation_time_by_axis_1e18_per_ohm_m_s": {"a": {"300 K": 37, "600 K": 40, "900 K": 43}, "c": {"300 K": 11, "600 K": 12, "900 K": 13}}, "undoped_carriers_of_each_sign_per_cm3": {"300 K": 1.3e+20, "600 K": 1.4e+20, "900 K": 1.7e+20}, "fermi_level_below_the_valence_band_top_eV": {"300 K": [0.2, 0.2, 0.24, null], "600 K": [0.21, 0.22, 0.26, 0.79], "900 K": [0.23, 0.24, 0.28, 0.78]}, "conductivity_mass_in_electron_masses": {"300 K": [0.26, 0.26, 0.27, null], "600 K": [0.26, 0.26, 0.28, 0.55], "900 K": [0.28, 0.28, 0.3, 0.55]}, "seebeck_mass_in_electron_masses": {"300 K": [0.25, 0.25, 0.25, null], "600 K": [0.24, 0.24, 0.23, 0.46], "900 K": [0.24, 0.24, 0.24, 0.46]}, "highest_power_factor_over_relaxation_time_1e10_W_per_m_K2_s": {"300 K": 0.92, "600 K": 4.0, "900 K": 8.7}, "doping_at_that_power_factor_per_cm3": {"300 K": 1e+21, "600 K": 1e+21, "900 K": 1e+21}, "seebeck_coefficient_at_that_power_factor_microvolt_per_K": {"300 K": 14, "600 K": 28, "900 K": 41}, "overlap_of_these_bands_eV": 0.29}, "structure": {"cell": {"a": 4.82, "c": 7.96}, "sites": [["Ca", "2a", 0, 0, 0], ["Ag", "2c", "1/3", "2/3", 0.25], ["Bi", "2d", "1/3", "2/3", 0.75]], "relaxed_in": "r²SCAN+rVV10", "starting_structure": "a calculated one from the Materials Project"}, "ground_state": {"method": "r²SCAN+rVV10", "program": "dft", "energy_above_hull_meV_per_atom": 44, "magnetic_order": "none"}, "notes_on_the_results": {"notes": ["The bands are r²SCAN's, corrected by a fit to HSE06's own levels at 62 k-points. Near the edges the fit misses a point that is left out of it by about 20 meV, on average.", "The bands have an overlap of 0.29 eV, against an overlap of 0.30 eV in r²SCAN with spin–orbit coupling. A narrow gap or an overlap can change much with the method, and these results with it.", "Within 0.3 eV of their top, the valence bands have maxima at a point near k = (0.04, 0.01, 0) (one valley). Here k is in the reciprocal axes of the conventional cell. Near the conduction band's bottom the fit misses one of HSE06's own levels by 40 meV. Valleys with a barrier of under 15 meV between them count as one.", "If the real crystal has a gap, even HSE06 may leave it too narrow or closed, since the structure was relaxed without one, which can move the bonds that set it.", "The undoped crystal's own electrons and holes change the coefficient by 10 μV/K or more up to 10²⁰ per cm³ at 300 K, up to 10²⁰ at 600 K and up to 10²⁰ at 900 K, and the second set's often at heavier doping and lower temperature too. Those values, of which some even have their sign reversed, hang on the overlap, and on giving electrons and holes the same relaxation time.", "The undoped values hang on the overlap, and the coefficient above all on the assumption that electrons and holes have the same relaxation time. At 300, 600 and 900 K the two sets disagree even in its sign, so the bands alone don't settle it.", "A null Seebeck coefficient at one doping is where the Fermi level would lie over 0.5 eV beyond the overlap, which wasn't calculated.", "The highest power factor is sought among the dopings of 10¹⁷ to 10²¹ per cm³ that give the coefficient the carriers' own sign, and leave the Fermi level within 0.5 eV of the overlap. At 300, 600 and 900 K it is still rising at one of those limits. At 300, 600 and 900 K its coefficient is under 100 μV/K in size, so the carriers' own conduction of heat would leave a poor thermoelectric.", "The remaining notes are on the crystal's structure and ground state.", "The crystal lies 44 meV per atom above another structure of this formula, one from the Materials Project in space group P6_3mc.", "The ground state's bands, in r²SCAN+rVV10, touch or overlap only slightly, and that functional can close a real gap.", "Spin–orbit coupling takes the ground state's density of states at the Fermi level from 0.04 to 0.08 per eV per atom."]}, "run_times": {"this_property": ["r²SCAN single point, 2 runs (6 atoms): 7 s (75 k-points) and 12 s (700 k-points) on 4 vCPUs (Intel Xeon).", "r²SCAN single point with band energies, 3 runs (6 atoms, 320 k-points): from 9 s (bands at 15 k-points) to 18 s (bands at 138 k-points) on 4 vCPUs (Intel Xeon), summing to 39 s.", "r²SCAN single point with band energies (6 atoms, 320 k-points, bands at 358 k-points): 9 s on 16 vCPUs (AMD EPYC).", "r²SCAN+SOC single point with band energies, 8 runs (6 atoms, 486 k-points): from 11 s (bands at 3 k-points) to 35 s (bands at 120 k-points) on 16 vCPUs (AMD EPYC), summing to 2.8 min.", "Gaussian-process model of a hybrid's correction to the bands, 5 runs: 1 to 2 s each on 4 vCPUs (Intel Xeon), summing to 9 s.", "HSE06+SOC single point with band energies, 4 runs (6 atoms, 48 k-points, light settings): from 90 s to 2.1 min (both of those: bands at 12 k-points) on 16 vCPUs (AMD EPYC), summing to 6.9 min.", "BoltzTraP2, band interpolation and Boltzmann transport (6 atoms, 8 bands, 391 irreducible k-points): 19 s on 4 vCPUs (Intel Xeon).", "BoltzTraP2, band interpolation and search for valleys (6 atoms, 8 bands, 391 irreducible k-points): 14 s on 4 vCPUs (Intel Xeon).", "Together these used 2.7 vCPU-hours."]}}